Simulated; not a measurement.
{"formula": "CoSi", "space_group": "P2_13", "property": "dilute substitutional solute", "of": {"solute": "Pd"}, "method": {"name": "r²SCAN supercell, relaxed in a fixed cell and corrected for its strain", "program": "dft", "known_error": "In pure non-magnetic metals, plain r²SCAN missed 22 measured heats of solution by 0.13 eV on average and up to 0.5, 32 changes of volume by 0.6 Å³ and up to 3.8, with transition metals' the worst, and 18 bindings with a vacancy by 0.07 eV and up to 0.2, and all three heats at saturation were 0.3 to 0.7 eV too high; no compound was checked."}, "notes": ["One atom of Pd took the place of one of Co or Si in a supercell of 72 atoms that repeats every 9.8 Å, and the atoms were relaxed in the fixed cell. Each of two unlike sites was calculated.", "No site between the atoms was calculated. Each relaxation kept its starting symmetry, so a lower form with less would have been missed. Zero-point motion and the entropy of vibrations are left out."], "caution": "The crystal's structure or ground state is in some doubt; see the notes after the results.", "structure": {"cell": {"a": 4.383}, "sites": [["Co", "4a", 0.1043, 0.1043, 0.1043], ["Si", "4a", 0.4064, 0.4064, 0.4064]], "relaxed_in": "r²SCAN", "starting_structure": "a measured one from the Crystallography Open Database"}, "values": {"replaces": "Co", "heat_of_solution_from_its_element_eV": -0.01, "chemical_potential_of_the_replaced_atom_for_that_heat_from_its_element_eV": -0.71, "heat_of_solution_at_saturation_eV": null, "change_of_volume_Å3_per_solute_atom": 6.3}, "ground_state": {"method": "r²SCAN", "program": "dft", "energy_above_hull_meV_per_atom": 0, "magnetic_order": "none"}, "notes_on_the_results": {"notes": ["With the Pd on Si, a check fails. It changes the moments of atoms over 5.0 Å away by up to 0.4 μB, so the supercell has left the crystal's magnetic state. So any figure below for the heat at saturation is only as calculated, and doesn't count as a value.", "Its heat of solution on Co is −0.01 eV, counted from fcc Pd (space group Fm-3m, ferromagnetic in r²SCAN, unlike the real metal; the moments lower it by about 10 meV per atom). That is for the growth of the host that favours the solute most, with a chemical potential, counted from the element at 0 K, of −0.71 eV for Co, in equilibrium with solid CoSi₂ from the Materials Project. It would be 1.34 eV on Si, in the growth that favours each. At saturation the heat on Co is 0.89 eV, with chemical potentials, counted from the elements at 0 K, of −0.90 eV for Pd and −0.71 eV for Co, in equilibrium with solid CoSi₂ from the Materials Project and solid Pd₂Si from the Materials Project. The higher that is, the less dissolves.", "Relaxing moves the nearest atoms: 7 Si by 0.10 Å outwards on average; 6 Co by 0.01 Å outwards on average. By the cell's stress and the host's bulk modulus, each atom of Pd would swell the crystal by 6.3 Å³, or 60% of a mean atom's volume. For the fixed cell's strain, 0.03 eV has been taken off its energy there. The Pd has next to no moment.", "The remaining notes are on the crystal's structure and ground state.", "Learned potentials relaxed some other structures of this formula and put them higher, and DFT didn't calculate them, so one may still be lower."]}, "run_times": {"this_property": ["Choice of a supercell: 2 s on 16 vCPUs (AMD EPYC).", "r²SCAN single point, 3 runs (8 atoms, 1,944 k-points): 4 s each on one H100 GPU, summing to 11 s.", "r²SCAN single point, 3 runs (72 atoms): from 2.1 min (3×3×3 k-mesh, spin-polarised) to 7.5 min (6×6×6 k-mesh) on 16 vCPUs, summing to 12 min.", "r²SCAN single point (72 atoms, 6×6×6 k-mesh, spin-polarised): 9.2 min on 32 vCPUs (AMD EPYC).", "r²SCAN relaxation in a fixed cell, 5 runs (72 atoms, 3×3×3 k-mesh): from 70 s (4 steps) to 7.1 min (spin-polarised, 7 steps) on 16 vCPUs (AMD EPYC), summing to 13 min.", "Together these used 12 vCPU-hours and 11 s of an H100.", "Its runs, timed or not, include those on the perfect crystal, but not any shared ones behind its elements' energies and its competing phases."]}}